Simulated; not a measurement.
{"formula": "C12H7NO3", "space_group": "P-1", "property": "band gap", "method": {"name": "HSE06, without phonons or spin–orbit coupling, but for the values that name the coupling", "program": "dft", "known_error": ""}, "notes": ["HSE06's band edges were sought on its k-mesh, at points where the ground state's bands lie at or near their edges, and where its own levels pointed to a narrower gap. So a place that symmetry doesn't fix is usually taken from those bands, and is only rough.", "Coordinates of k are in the reciprocal axes of the conventional cell."], "values": {"band_gap_eV": 2.87, "gap_type": "indirect", "valence_top_at": "near k = (0.36, −0.11, 0.33)", "conduction_bottom_at": "Γ", "least_direct_gap_eV": 2.95, "least_direct_gap_at": "near k = (0.25, −0.06, 0.14)", "band_gap_with_spin_orbit_eV": 2.87}, "structure": {"cell": {"a": 6.782, "b": 6.851, "c": 10.42, "alpha": 75.25, "beta": 85.83, "gamma": 69.08}, "sites": [["C", "2i", 0.0055, 0.1876, 0.3176], ["C", "2i", 0.0122, 0.6951, 0.2668], ["C", "2i", 0.0221, 0.2084, 0.1823], ["C", "2i", 0.0651, 0.7322, 0.0335], ["C", "2i", 0.1471, 0.6914, 0.1606], ["C", "2i", 0.15, 0.7417, 0.9025], ["C", "2i", 0.1524, 0.2215, 0.9831], ["C", "2i", 0.1956, 0.7829, 0.6314], ["C", "2i", 0.2023, 0.2586, 0.7551], ["C", "2i", 0.2916, 0.2139, 0.8802], ["C", "2i", 0.35, 0.7139, 0.8487], ["C", "2i", 0.3706, 0.7351, 0.7129], ["H", "2i", 0.0705, 0.6604, 0.367], ["H", "2i", 0.1411, 0.1517, 0.3797], ["H", "2i", 0.2196, 0.796, 0.526], ["H", "2i", 0.3129, 0.6567, 0.1778], ["H", "2i", 0.4592, 0.174, 0.8932], ["H", "2i", 0.4859, 0.6782, 0.9109], ["H", "2i", 0.4767, 0.2853, 0.3323], ["O", "2i", 0.2067, 0.1846, 0.1134], ["O", "2i", 0.2624, 0.2994, 0.5311], ["O", "2i", 0.4706, 0.7841, 0.3379], ["N", "2i", 0.3407, 0.2576, 0.642]], "relaxed_in": "r²SCAN+rVV10", "starting_structure": "a measured one from the Crystallography Open Database"}, "ground_state": {"method": "r²SCAN+rVV10", "program": "dft", "energy_above_hull_meV_per_atom": 370, "band_gap_eV": 2.14, "magnetic_order": "none"}, "notes_on_the_results": {"notes": ["Spin–orbit coupling doesn't change the gap in r²SCAN on this structure, and so is taken not to change HSE06's.", "The remaining notes are on the crystal's structure and ground state.", "Its volume ends 7% smaller than in the measured structure from which it began. The calculation leaves out thermal and zero-point expansion."]}, "run_times": {"this_property": ["HSE06 single point with band energies (46 atoms, 24 k-points, bands at 6 k-points): 23 s on 32 vCPUs (AMD EPYC).", "r²SCAN single point, 2 runs (46 atoms): 7 s (24 k-points) and 16 s (90 k-points) on 16 vCPUs.", "r²SCAN single point with band energies, 3 runs (46 atoms, 24 k-points): from 10 s (bands at 15 k-points) to 15 s (bands at 87 k-points) on 16 vCPUs, summing to 37 s.", "r²SCAN+SOC single point with band energies (46 atoms, 24 k-points, with a search for the band edges over many further k-points): 18 s on 16 vCPUs (AMD EPYC).", "Together these used 33 vCPU-minutes.", "Of these, the runs added for a study of the band edges with spin–orbit coupling (methods run: r²SCAN, r²SCAN+SOC) used 21 vCPU-minutes.", "A calculation may also rest on runs that weren't added for it."]}}